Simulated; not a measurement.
{"formula": "AlTiW2O8", "space_group": "P-1", "property": "refractive index and optical absorption", "method": {"name": "r²SCAN+U by independent particles, moved to HSE06's gap, without excitons, local fields, phonons or spin–orbit coupling", "program": "dft", "known_error": "We have no test on magnets, and in our tests on 54 other crystals with direct gaps over 1.2 eV, it missed the refractive index measured below the gap by 3% on average."}, "notes": ["In a magnet one shift for all transitions is crude, and those within an ion's own shell, which colour many such crystals, are missing. If p, d or f levels of W form a band edge, spin–orbit coupling mixes them, which can brighten a weak or forbidden transition, though not one that parity forbids, and can shrink the spread between polarisations.", "Spin–orbit coupling, which is left out, may change the gap and this spectrum.", "The onsets share the error of HSE06's gap. In our one test on a magnet of a 4d or 5d metal HSE06's gap was about 2 eV wider than the measured one, and in 44 magnetic insulators of 3d metals it missed by 0.7 eV on average.", "Coordinates of k are in the reciprocal axes of the conventional cell.", "The remaining notes are on the crystal's structure and ground state.", "The gap in r²SCAN+U may be too narrow, but a U on Mo or W can also open a gap in a crystal that is really a metal.", "The magnetic orders were compared without spin–orbit coupling, which is strong on W, and can change which is lowest.", "r²SCAN+U can choose the wrong magnetic order, or give one to a crystal that really has none.", "With a U, an order of the d orbitals can distort a crystal far more than it really does."], "caution": "Some of these results are doubtful; see the notes after them.", "structure": {"cell": {"a": 5.014, "b": 5.496, "c": 9.139, "alpha": 89.46, "beta": 89.07, "gamma": 89.05}, "sites": [["Al", "2i", 0.2453, 0.3441, 0.2504], ["Ti", "2i", 0.2491, 0.3521, 0.74], ["W", "2i", 0.2539, 0.8346, 0.001], ["W", "2i", 0.2566, 0.8469, 0.4975], ["O", "2i", 0.0774, 0.6299, 0.6449], ["O", "2i", 0.0858, 0.6076, 0.1357], ["O", "2i", 0.0949, 0.1178, 0.1112], ["O", "2i", 0.0982, 0.1288, 0.6212], ["O", "2i", 0.399, 0.1216, 0.3777], ["O", "2i", 0.4153, 0.6022, 0.3598], ["O", "2i", 0.4176, 0.1331, 0.8838], ["O", "2i", 0.4275, 0.643, 0.8646]], "relaxed_in": "r²SCAN+U (U = 1.4 eV on Ti and 3 eV on W)", "starting_structure": "a calculated one from the Materials Project"}, "values": {"refractive_index_at_long_wavelengths": 2.52, "electronic_permittivity": 6.34, "refractive_index_at_589_nm": 2.4, "refractive_index_at_589_nm_by_polarisation": {"at 31° from c": 2.25, "at 42° from b": 2.43, "at 50° from b": 2.54}, "birefringence_at_long_wavelengths": 0.141, "birefringence_at_589_nm": 0.289, "abbe_number": null, "onset_of_direct_absorption_at_1_per_μm_eV": 1.39, "onset_above_band_gap_eV": 0.26, "onset_of_direct_absorption_at_10_per_μm_eV": 1.86, "direct_absorption_at_589_nm_per_μm": 16, "efficiency_of_an_ideal_solar_cell_0.5_μm_thick_by_direct_absorption_percent": 25.0}, "ground_state": {"method": "r²SCAN+U", "program": "dft", "energy_above_hull_meV_per_atom": 45, "magnetic_order": "antiferromagnetic"}, "notes_on_the_results": {"notes": ["Every transition is moved down by 0.23 eV, which makes the least direct gap 1.35 eV, as in HSE06. The band gap in HSE06 is 1.13 eV, and without phonons nothing is absorbed between the two.", "The transition across r²SCAN+U's least direct gap, at the zone-boundary point k = (0.5, 0, 0), is weak: its Kane energy 2|p|²/m is 0.04 eV, as a mean over polarisations. No transition at that point up to 3.0 eV higher has a mean Kane energy of 1 eV.", "Some polarisation reaches 1 per μm at 1.36 eV, and at 1.50 eV all of them do, a spread of 0.14 eV. The first polarisation lies at 16° from c and the last at 24° from a, 84° apart.", "Up to 8 eV, the mean ε₂, smoothed by 0.1 eV, has peaks of 3.2 at 2.0 eV and 6.5 at 4.7 eV.", "Light of 589 nm lies above the direct gap, so the index there is the real part of a complex one, which we haven't tested and which can change fast with the wavelength. The mean index doesn't rise from 656 nm to 486, where it is 2.73 and 2.32, so it has no Abbe number.", "Sunlight (AM1.5G) offers 43.2 mA/cm² above the band gap of 1.13 eV, of which a film 500 nm thick on a mirror, with no reflection at its front, absorbs 32.7 by direct transitions. With only the radiative loss of a perfect absorber with that gap, a film's efficiency would be 25.0%.", "HSE06 can hold up moments and open a false gap in a compound of a 4d or 5d metal that is really a metal, as many ruthenates and molybdates are.", "The remaining notes are on the crystal's structure and ground state.", "The crystal's relaxation began in space group P2/c with 24 atoms in the primitive cell, and didn't keep that symmetry.", "Against the structure on which the magnetic orders were first compared, the lowest one's relaxation strains the crystal by up to 1.1% and shifts atoms by up to 0.10 Å.", "A U works against bonds between atoms of Mo or W, and favours moments in their place. In this crystal, atoms of Mo or W have moments, and their polyhedra share edges or faces. Not all such neighbours really bond. But if these do, their moments, their couplings and the gap may be false, and a form with shorter bonds may be more stable. An oxide may also seem much more stable than it is: of 36 with such moments, the U lowered the energy above the hull in 28, and by over 100 meV per atom in 11."]}, "run_times": {"this_property": ["HSE06 single point with band energies, 2 runs (24 atoms, 32 k-points, bands at 4 k-points, spin-polarised): 84 s each on 16 vCPUs (AMD EPYC).", "PBEsol+U single point, 2 runs (24 atoms, 12 k-points, spin-polarised): 12 s each on 4 vCPUs (AMD EPYC).", "PBEsol+U search for the lowest filling of the orbitals (24 atoms, 12 k-points, spin-polarised, light settings): 64 s on 4 vCPUs (AMD EPYC).", "r²SCAN+U single point with independent-particle optics (24 atoms, 150 k-points, 75-point k-mesh for the optics, 182 bands, k·p interpolation between the k-points, spin-polarised): 2.2 min on 16 vCPUs (AMD EPYC).", "r²SCAN+U single point with independent-particle optics (24 atoms, 150 k-points, 1 k-point for the optics, 62 empty bands, spin-polarised): 2.6 min on 16 vCPUs (AMD EPYC).", "Together these used 2.1 vCPU-hours."]}}